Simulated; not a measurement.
{"formula": "Li5Ni3Ti2O10", "space_group": "P-1", "property": "magnetic ordering temperature, exchange couplings and magnons", "method": {"name": "r²SCAN+U (U = 2.4 eV on Ni and 1.4 eV on Ti) fit to collinear orders' energies, with a classical Monte Carlo", "program": "The DFT code and UppASD 6.0.2", "known_error": "On oxides and fluorides with a U it was mostly too low, and came within a quarter of the measured ordering temperature for 7 of 9 in our first test but only 1 of 11 in a second, where it gave 0.1 to 2 times the measured one, and it was far too high for a ferromagnetic iodide."}, "notes": ["These values belong to the calculated collinear order, which may well not be the real one, and another order would have others.", "The couplings are from the energies of collinear orders, with the relaxed crystal held. 27 runs were made, in cells of up to 40 atoms. The k-meshes have 60 to 120 points.", "The model leaves out anisotropy, which can hold a collinear order against a small gain.", "The Curie–Weiss temperature is much rougher than an ordering temperature, and can have the wrong sign where couplings compete.", "A coupling's neighbours are the number of such pairs that an atom of its first site has, on average.", "With a U the couplings and magnons may still be too strong. Classical spins order too low, which can hide that in the temperature.", "An element's sites are numbered as they come in the structure.", "The remaining notes are on the crystal's structure and ground state.", "In our tests on oxides of divalent Mn or Ni, the gap in r²SCAN with a U was mostly too narrow, by up to 1.8 eV.", "r²SCAN+U can choose the wrong magnetic order, or give one to a crystal that really has none."], "caution": "The crystal's structure or ground state is in some doubt; see the notes after the results.", "values": {"curie_temperature_K": null, "mean_field_temperature_K": null, "curie_weiss_temperature_K": 98, "model_keeps_the_order": false, "magnon_bandwidth_meV": null, "mean_spins_with_what_they_induce_μB": {"Ni1": 1.0, "Ni2": 2.0}, "chief_couplings": [{"pair": "Ni1–Ni2", "distance_Å": 2.94, "neighbours": 2, "J_meV": -0.46}, {"pair": "Ni1–Ni2", "distance_Å": 4.05, "neighbours": 2, "J_meV": 29.1}, {"pair": "Ni1–Ni2", "distance_Å": 5.11, "neighbours": 2, "J_meV": 0.2}, {"pair": "Ni2–Ni2", "distance_Å": 2.96, "neighbours": 1, "J_meV": 2.8}, {"pair": "Ni2–Ni2", "distance_Å": 5.87, "neighbours": 1, "J_meV": -5.5}, {"pair": "Ni2–Ni2", "distance_Å": 6.47, "neighbours": 2, "J_meV": 0.9}, {"pair": "Ni2–Ni2", "distance_Å": 6.55, "neighbours": 1, "J_meV": 0.46}, {"pair": "Ni1–Ni1", "distance_Å": 5.05, "neighbours": 2, "J_meV": 0.6}, {"pair": "Ni1–Ni1", "distance_Å": 6.47, "neighbours": 2, "J_meV": -0.8}]}, "structure": {"cell": {"a": 5.053, "b": 5.087, "c": 7.659, "alpha": 108.74, "beta": 101.26, "gamma": 100.74}, "sites": [["Li", "1a", 0, 0, 0], ["Li", "2i", 0.092, 0.1964, 0.7049], ["Li", "2i", 0.2787, 0.5984, 0.1034], ["Ni", "1f", 0.5, 0, 0.5], ["Ni", "2i", 0.1969, 0.3936, 0.3994], ["Ti", "2i", 0.3946, 0.7828, 0.8068], ["O", "2i", 0.063, 0.6091, 0.8424], ["O", "2i", 0.1764, 0.8047, 0.5581], ["O", "2i", 0.279, 0.0127, 0.2709], ["O", "2i", 0.3637, 0.1767, 0.9583], ["O", "2i", 0.4512, 0.4166, 0.6554]], "relaxed_in": "r²SCAN+U (U = 2.4 eV on Ni and 1.4 eV on Ti)", "starting_structure": "a calculated one from the Materials Project"}, "ground_state": {"method": "r²SCAN+U", "program": "dft", "energy_above_hull_meV_per_atom": 18, "magnetic_order": "ferromagnetic", "kind_of_order_is_decided_in_this_method": false}, "notes_on_the_results": {"notes": ["They are fitted to E = −Σ J e·e over pairs of unit vectors, so a positive J favours parallel spins. There are 16 couplings, out to 6.5 Å, which take in those of longer bonds. Of the couplings, 7 are too small to tell from none, and taken as none. The fit has no separate term for 3 bonds within that reach, the shortest at 5.90 Å, so their couplings are either missing or taken in by others. The fit misses the energies by 0.21 meV per spin, where those energies span 41 meV per spin.", "All of one atom's couplings add up to: Ni1 +57.2, Ni2 +28.4 meV.", "Cooled in UppASD, the model ends in a spiral with a period of about 9.7 Å, 3.2 meV per spin below this order. That gain is 14.5% of the cooled state's energy. In that state the Ni2–Ni2 pairs at 5.87 Å that are parallel in this order have a mean cosine of −1.00, and the Ni2–Ni2 pairs at 6.47 Å that are parallel in this order have a mean cosine of +0.43.", "In a classical Monte Carlo (UppASD) the cooled state orders at 32 K, against 176 K in mean field. Since that state isn't the collinear order that was calculated, neither of its temperatures is given as a value.", "With the same couplings, quantum spins that all had one S would have mean-field and Curie–Weiss temperatures (S + 1)/S times as large as these classical ones. But the model's moments differ in size, and if the real spins do too, no such factor holds.", "The remaining notes are on the crystal's structure and ground state.", "The magnetic order is undecided, since the lowest states are too close to rank with confidence.", "The gap depends on the order: in r²SCAN+U and on the same k-points, another state, with opposed spins and no net moment, has a gap that is 0.17 eV wider."]}, "run_times": {"this_property": ["r²SCAN+U single point, 27 runs (spin-polarised): from 13 s (20 atoms, 120 k-points) to 90 s (40 atoms, 72 k-points) on 16 vCPUs, summing to 23 min.", "UppASD, classical Heisenberg Monte Carlo temperature scan with the model's ground state (3 spins and 13 couplings per cell, supercells of some thousands of spins): 39 s on 16 vCPUs (AMD EPYC).", "Together these used 6.3 vCPU-hours."]}}